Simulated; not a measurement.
{"fragment": "SiH2I2", "formula": "SiH2I2", "covered_by": "(Cp)*, 6 in the cell, or 3.6 a nm²", "abbreviations": {"Cp": "cyclopentadienyl, C5H5"}, "face": "tetragonal MoSi₂(112)", "about": "Part of a network of reactions for the thermal atomic layer deposition of MoSi2 on itself. The slab was cut from the crystal at rev-vdW-DF2's lattice (a = 3.215, c = 7.867 Å), and is 8.3 Å thick, with its lowest 57% of atoms held and Si outermost. In rev-vdW-DF2 it had the lowest surface energy of 19 endings of 9 low-index faces that aren't polar, each in its smallest cell, at chemical potentials midway between those of the film's equilibria with its two neighbouring solids. In rev-vdW-DF2's tests of this slab with Cl, CO and an adatom, a finer k-mesh than the energies' moved an energy of adsorption by up to 0.02 eV (1.8%), a wider cell (where the site was the same) by 0.03 eV (2.3%), and more held layers by 0.09 eV (7.4%), where the percentages are of those energies' mean size. Its outer atoms shift off their symmetric places, in patterns that lie within 0.02 eV a cell of one another. The film is taken to be this form of the crystal, though it may grow in another, or be amorphous.", "method": "Plane-wave PAW DFT in our DFT code. rev-vdW-DF2 made the structures and vibrations, from starts that learned potentials proposed, and r²SCAN+rVV10, optB88-vdW and RPBE are single points on those structures. optB88-vdW is close kin to rev-vdW-DF2, so their agreement shows little. RPBE has no dispersion, so it binds large fragments too weakly, to the slab and to each other. A star marks what is adsorbed. Energies are electronic, with no zero-point energy unless they say so. PET-MAD ran with D3 dispersion. The slab is Mo32Si80, with its lowest 64 atoms held, in a cell of 1.65 nm² by 30 Å, with a dipole correction. Its k-mesh is 2×2 shifted for structures and 2×2 shifted for energies, which are extrapolated from a Gaussian smearing of 0.2 eV. Each energy had a search for lower electronic states. rev-vdW-DF2's also tested for a magnet, and the other methods have spin only where it found one. In a bond or a structure the slab's atoms are marked (s) and the layer's (l), and z is from the slab's highest atom under the layer alone. Atoms count as bonded within 1.22 times the sum of their covalent radii plus 0.1 Å, and hollows of different stacking aren't told apart. Wavenumbers are with the slab held still, so by the reduced mass the stretch of a bond to one of its atoms is too low, by up to about half where that atom is much the lighter. The layer is held still too, so the stretch of a heavy atom's bond to one of its light atoms can be several times too low. The layer's copies are spectators, and whatever the equation names is added to them. Every structure has that same count, which stay whole on the slab but are arranged anew, and its energy is taken against the layer alone, as its own search arranged it, which needn't be the lowest way. What is added can squeeze the spectators into the rest of a small cell, which can cost more than on a wide face at this coverage. Only a metal atom that is added, bare or in a complex, may bond to spectators, and not if one of its ligands is their like. Any other bond to one counts as another species, and so as another step. Whether such a layer would form, or last at a process's temperature, isn't tested here.", "the_layer_alone_in_rev-vdW-DF2": {"copies_by_their_bonds": {"C to 1 Si": 6}}, "known_errors": ["Against 9 binding energies of H, O and small molecules on Ru, Rh and Ir, derived from measurements, the mean absolute error was 0.33 eV (29% of the mean size) in rev-vdW-DF2, 0.49 (43%) in r²SCAN+rVV10, 0.33 (29%) in optB88-vdW and 0.29 (25%) in RPBE. In rev-vdW-DF2, all of them were too strong. RPBE's error is mostly that of NH₃ and two alkanes, which it binds too weakly or not at all. In rev-vdW-DF2, 7 differences between them of over 0.2 eV (0.61 on average) were 25% off, and 100% had the right sign. So rev-vdW-DF2 missed our pass mark (0.2 eV and 25%, with differences under 50% off and 85% right in sign). Trends between faces are barely tested. No measured case had a halogen, a precursor or a large ligand, or was on Mo or a compound.", "That check is of clean faces. Among spectators only two values were checked, water's binding among O on Ru and CO's barrier to burning among O on Rh (with 0.44 of a layer, against the measured 0.5), and the mean absolute error was 0.18 eV (20% of the mean size) in rev-vdW-DF2, 0.33 (37%) in r²SCAN+rVV10, 0.18 (21%) in optB88-vdW and 0.27 (30%) in RPBE. These are too few for a pass.", "A lower arrangement may exist. A fragment that is no step's reactant has seldom had such a start.", "Of 161 random states and tops on covered faces, a search twice as long from another seed found one lower by over 0.1 eV for 29 (18%), by 1.12 eV at most, and only a higher one for 25. It found one for 1 of the 2 that had none.", "In 14 random cases with no spin in the narrower cells, VASP's r²SCAN+rVV10 gave the saddles' heights over their two ends within 0.008 eV of this program's on average (1.0% of their mean size), and 0.04 eV at worst."], "search": "The learned potential PET-MAD relaxed 56 starts, and then 32 changes to the lowest. The starts brought the free molecule down onto the layer or into a hole in it, or took its poses from the clean face, so a lower form may lie behind a barrier. Some were set aside, as one of the slab's atoms left its site (2 starts). Another learned potential relaxed the lowest again. DFT relaxed 5 of the proposed structures.", "reaction": "SiH2I2(g) → SiH2I2*", "its_energy_eV": {"covered": {"rev-vdW-DF2": -0.41, "r²SCAN+rVV10": -0.43, "optB88-vdW": -0.56, "RPBE": 0.26, "range": "0.82 eV, 198% of their mean size (0.15 eV without RPBE)", "signs": "differ, but only by RPBE's"}, "clean": {"rev-vdW-DF2": -0.64, "r²SCAN+rVV10": -0.65, "optB88-vdW": -0.71, "RPBE": 0.17}}, "rise_from_the_clean_face_eV": {"rev-vdW-DF2": 0.23, "r²SCAN+rVV10": 0.22, "optB88-vdW": 0.15, "RPBE": 0.09, "range": "0.14 eV, 81% of their mean size (0.08 eV without RPBE)", "signs": "agree"}, "in_rev-vdW-DF2": {"bonded": "it lies clear of the slab", "bonded_on_the_clean_face": "no bond to the slab", "bonds_to_the_slab_Å": "none, and the nearest contact is 5.57 Å", "own_bonds_Å": {"I1–Si2": 2.46, "Si2–H3": 1.49, "Si2–H4": 1.49, "Si2–I5": 2.45}, "bader_charge_e": 0.02, "bader_charges_e": {"I1": -0.51, "Si2": 2.27, "H3": -0.62, "H4": -0.62, "I5": -0.5}, "work_function_eV": {"the_layer_alone": 4.54, "with_it": 4.54}, "wavenumbers_cm-1": "12 18 22 25 29 44 81 310 376 476 641 759 896 2172 2197", "to_the_nearest_spectators_Å": ["I5–H(l) 3.24", "I1–H(l) 3.27", "I5–H(l) 3.30"], "structure_Å": "I1 0.00 0.00 6.27; Si2 0.83 -2.29 5.98; H3 0.67 -3.01 7.27; H4 0.06 -2.94 4.89; I5 3.21 -2.35 5.37; H(l) 2.34 -0.73 2.70; H(l) -1.97 -1.43 4.09; H(l) 2.20 -4.52 3.09"}, "notes": ["Some of the clean face's values are from a cell of another width."], "run_times": ["a search for a fragment's layers with the learned potential PET-MAD (212 atoms): 7,600 s on 16 vCPUs (AMD EPYC).", "anneals by molecular dynamics, and relaxations with a learned potential, and not DFT (172 atoms): 122 s on one shared H100.", "relaxations with a learned potential, and not DFT, 2 runs (172 to 177 atoms): 3 s each on one shared H100.", "rev-vdW-DF2 relaxation of a slab in our DFT code, 9 runs (172 to 177 atoms): 352 to 1,217 s each on 16 vCPUs (AMD EPYC, Intel Xeon).", "rev-vdW-DF2 single point on a slab in our DFT code, with a search for lower electronic states, 4 runs (172 to 177 atoms): 52 to 404 s each on 16 vCPUs (AMD EPYC, Intel Xeon).", "a search for a fragment's poses with the learned potential PET-MAD (117 atoms): 452 s on 16 vCPUs (AMD EPYC).", "a search for a fragment's poses among spectators with the learned potential PET-MAD (177 atoms): 993 s on 16 vCPUs (Intel Xeon).", "r²SCAN+rVV10 single point on a slab in our DFT code, with a search for lower electronic states, 2 runs (172 to 177 atoms): 218 to 304 s each on 16 vCPUs (Intel Xeon).", "optB88-vdW single point on a slab in our DFT code, with a search for lower electronic states, 2 runs (172 to 177 atoms): 64 to 80 s each on 16 vCPUs (AMD EPYC, Intel Xeon).", "RPBE single point on a slab in our DFT code, with a search for lower electronic states, 2 runs (172 to 177 atoms): 36 to 71 s each on 16 vCPUs (AMD EPYC, Intel Xeon).", "rev-vdW-DF2 force constants of an adsorbate by finite differences in our DFT code (177 atoms): 1,052 s on 16 vCPUs (Intel Xeon)."]}